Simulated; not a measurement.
{"series": "Exchange of hydroxide, oxide or water for HF, to give Mo(VI) with n × fluoride, at a net charge of −1", "what_changes": "the number of ligands, n", "about": "These values are gathered from the members' own records, and the series may have further members that aren't given here. A pair of members is compared in the methods that have both. The methods disagree on it if two put it in opposite orders, each by more than any stated margin, and it's otherwise too close to tell if one is within that margin. Signs are counted likewise. A percentage is null where the mean size is within the margin. Agreement between methods doesn't show that they're right.", "quantities": [{"quantity": "log₁₀ K of exchange, with 12 outer waters", "methods_and_checks": ["Single points in def2-TZVPD and SMD water, with any CCSD(T) in a local approximation (DLPNO) and near its basis limit, on B3LYP-D4's structures and vibrations of the lowest forms that a learned potential proposed, at 25 °C. Any CCSD(T) has ωB97M-V's outer waters. All methods share their arrangements, which scatter by about 6 kJ/mol a solute, so small differences between members may be chance. We found too few measured constants of this sort to check it. As a rough guide, this is the check of our binding constants. Against 553 binding constants that were measured, or follow from measured constants, ωB97M-V's values with 12 outer waters were 2.5 powers of ten off on average (50% of their mean size), with a mean error of +1.8."], "members": [{"member": "n = 1", "note": "[MoO₃(OH)]⁻ + HF + H₂O ⇌ [MoO₃F(H₂O)₂]⁻.", "ωB97M-V": 1.7, "PBE0-D3(BJ)": -3.3, "r²SCAN-D4": -0.5}, {"member": "n = 2", "note": "[MoO₃F(H₂O)₂]⁻ + HF ⇌ [MoO₂F₂(OH)(H₂O)]⁻ + H₂O.", "ωB97M-V": 1.4, "PBE0-D3(BJ)": -0.4, "r²SCAN-D4": -1.2}, {"member": "n = 3", "note": "[MoO₂F₂(OH)(H₂O)]⁻ + HF ⇌ [MoO₂F₃(H₂O)]⁻ + H₂O.", "ωB97M-V": 5.6, "PBE0-D3(BJ)": 4.5, "r²SCAN-D4": 4.9}], "agreement": {"margin": 0.5, "all methods": {"on_each_member's_sign": {"agree": 1, "disagree": 2}, "on_each_pair's_order": {"agree": 2, "disagree": 1}}, "PBE0-D3(BJ) against ωB97M-V": {"on_each_member's_sign": {"agree": 1, "disagree": 1, "too_close_to_tell": 1}, "on_each_pair's_order": {"agree": 2, "disagree": 0, "too_close_to_tell": 1}, "mean_difference": -2.63, "mean_absolute_difference_as_percent_of_the_mean_size": 90.8, "mean_absolute_difference_in_changes_between_members_as_percent_of_their_mean_size": 92.9}, "r²SCAN-D4 against ωB97M-V": {"on_each_member's_sign": {"agree": 1, "disagree": 1, "too_close_to_tell": 1}, "on_each_pair's_order": {"agree": 2, "disagree": 0, "too_close_to_tell": 1}, "mean_difference": -1.83, "mean_absolute_difference_as_percent_of_the_mean_size": 63.2, "mean_absolute_difference_in_changes_between_members_as_percent_of_their_mean_size": 45.2}}}, {"quantity": "log₁₀ K of exchange, with no outer waters", "methods_and_checks": ["Single points in def2-TZVPD and SMD water, with any CCSD(T) in a local approximation (DLPNO) and near its basis limit, on B3LYP-D4's structures and vibrations of the lowest forms that a learned potential proposed, at 25 °C. Each species' form was chosen by ωB97M-V, allowing for outer waters, and so needn't be its lowest without them, or in another method. We found too few measured constants of this sort to check it. As a rough guide, this is the check of our binding constants. Against 553 binding constants that were measured, or follow from measured constants, ωB97M-V's values with no outer waters were 9.3 powers of ten off on average (185% of their mean size), with a mean error of +9.3.", "The local approximation can err more for a metal's oxo ions than for other species. On seven such reactions it was within 0.04 eV of canonical CCSD(T) for four, and off by 1.0, 2.2 and 2.3 powers of ten for the rest, the last being for HMnO₄'s pKa with no outer waters, which it puts at −2.0 against the canonical −4.3 (about 50% off)."], "members": [{"member": "n = 1", "note": "[MoO₃(OH)]⁻ + HF ⇌ [MoO₃F(H₂O)]⁻.", "ωB97M-V": 3.0, "PBE0-D3(BJ)": 2.2, "LC-ωPBE-D3(BJ)": 2.7, "CCSD(T)": 2.4}, {"member": "n = 2", "note": "[MoO₃F(H₂O)]⁻ + HF ⇌ [MoO₂F₂(OH)]⁻ + H₂O.", "ωB97M-V": 5.8, "PBE0-D3(BJ)": 5.1, "r²SCAN-D4": 6.0, "LC-ωPBE-D3(BJ)": 6.6}, {"member": "n = 3", "note": "[MoO₂F₂(OH)]⁻ + HF ⇌ [MoO₂F₃(H₂O)]⁻.", "ωB97M-V": 6.1, "PBE0-D3(BJ)": 4.6, "r²SCAN-D4": 6.6, "LC-ωPBE-D3(BJ)": 5.7, "CCSD(T)": 5.9}, {"member": "n = 4", "note": "[MoO₂F₃(H₂O)]⁻ + HF ⇌ [MoOF₄(OH)]⁻ + H₂O.", "PBE0-D3(BJ)": -3.6, "r²SCAN-D4": -1.5, "LC-ωPBE-D3(BJ)": -3.4}, {"member": "n = 5", "note": "[MoOF₄(OH)]⁻ + HF ⇌ [MoOF₅]⁻ + H₂O.", "ωB97M-V": 2.5, "PBE0-D3(BJ)": 2.2, "r²SCAN-D4": 3.1, "LC-ωPBE-D3(BJ)": 3.1, "CCSD(T)": 1.9}, {"member": "n = 6", "note": "[MoOF₅]⁻ + HF ⇌ [MoF₆(OH)]⁻.", "ωB97M-V": -19.7, "PBE0-D3(BJ)": -19.5, "r²SCAN-D4": -14.7, "LC-ωPBE-D3(BJ)": -21.2, "CCSD(T)": -26.7}, {"member": "n = 7", "note": "[MoF₆(OH)]⁻ + HF ⇌ [MoF₇]⁻ + H₂O.", "ωB97M-V": 0.6, "PBE0-D3(BJ)": 0.6, "r²SCAN-D4": 1.7, "LC-ωPBE-D3(BJ)": 1.4, "CCSD(T)": -0.3}]}, {"quantity": "the product's shortest bond from the centre to that ligand, in Å", "methods_and_checks": ["B3LYP-D4 in C-PCM water, with no outer waters. Each species' form was chosen by ωB97M-V, allowing for outer waters, and so needn't be its lowest without them, or in another method."], "members": [{"member": "n = 1", "note": "In [MoO₃F(H₂O)]⁻.", "B3LYP-D4": 1.927}, {"member": "n = 2", "note": "In [MoO₂F₂(OH)]⁻.", "B3LYP-D4": 1.954}, {"member": "n = 3", "note": "In [MoO₂F₃(H₂O)]⁻.", "B3LYP-D4": 1.93}, {"member": "n = 4", "note": "In [MoOF₄(OH)]⁻.", "B3LYP-D4": 1.907}, {"member": "n = 5", "note": "In [MoOF₅]⁻.", "B3LYP-D4": 1.888}, {"member": "n = 6", "note": "In [MoF₆(OH)]⁻.", "B3LYP-D4": 1.896}, {"member": "n = 7", "note": "In [MoF₇]⁻.", "B3LYP-D4": 1.881}]}]}